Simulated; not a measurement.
{"formula": "YRh6As4", "space_group": "P-6m2", "property": "Bader charges", "method": {"name": "r²SCAN, with Bader's analysis of the density", "program": "our DFT code", "known_error": "In our tests on over 100 crystals, our DFT code's and VASP's mean charges of an element differed by 0.01 e in the median, and by about 0.3 e at most, in perchlorates, where our DFT code's match a calculation with all the electrons."}, "notes": ["Sites are numbered by element in the order of the structure's list, and are given only where an element's atoms differ by 0.05 e or more.", "A Bader charge is not an oxidation state: in a salt it's usually smaller, and in an alloy it also counts how the atoms share the space.", "Our own script averages the atoms' charges, and gives any maximum of the density on a bond between two like atoms of a non-metal or metalloid to those atoms.", "Electrons between the atoms, as in an electride, count as an atom's unless the density has a maximum there."], "structure": {"cell": {"a": 7.199, "c": 3.809}, "sites": [["Y", "1a", 0, 0, 0], ["Rh", "3j", 0.5333, 0.4667, 0], ["Rh", "3k", 0.197, 0.803, 0.5], ["As", "1c", "1/3", "2/3", 0], ["As", "3k", 0.8108, 0.1892, 0.5]], "relaxed_in": "r²SCAN", "starting_structure": "a calculated one, made by putting other elements into a structure from the Materials Project or the Crystallography Open Database and relaxing it with the learned potential PET-OMat"}, "values": {"mean_charges_e": {"Y": 1.8, "Rh": -0.24, "As": -0.09}, "charges_of_unlike_sites_e": {"Rh1": -0.11, "Rh2": -0.37, "As1": 0.09, "As2": -0.15}, "mean_basin_volumes_Å3": {"Y": 14.4, "Rh": 16.0, "As": 15.2}}, "ground_state": {"method": "r²SCAN", "program": "our DFT code", "energy_above_hull_meV_per_atom": 6, "magnetic_order": "none"}, "run_times": {"this_property": ["Our DFT code, r²SCAN single point with Bader charges (11 atoms, 637 k-points): 45 s on 4 vCPUs (AMD EPYC)."]}}